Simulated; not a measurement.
{"property": "migration barrier, by several methods", "host": "La2O3", "host_structure": "hexagonal", "defect": "interstitial H", "charge": 1, "unpaired_electrons": 0, "definition": "The highest point of the lowest path that was found on which the guest can travel without end in at least one direction, counted from the defect's lowest form (a form is a relaxed local minimum), at a fixed charge and spin. As for diffusion in equilibrium, the path needn't pass through that form, though a guest that starts there has to get out of it first. The guest may take a host atom's site while that atom stays beside it (within 3.3 Å for the lowest form, unless the path has a lower one, and about 4.7 Å on the way, or 0.3 Å more in the larger cell). It leaves out the energy to form the defect, and any trapping at others. That path is r²SCAN's, for travel within the (0 0 1) plane. A rough first look in r²SCAN tried the charges +1 and −1. This one was taken as the lowest of those over part of the gap. It needn't be the stable one at a given Fermi level.", "in_every_method": "The structures are r²SCAN's, in fixed supercells on the host's r²SCAN lattice, and the other methods' values are at those. A method shares the doubts of those that it builds on. There is no zero-point, thermal or spin–orbit term, and the two functionals have no added dispersion term. The values are for supercells with no spin polarisation, and a state with opposite moments on two parts of the defect can be lower. A charged cell has a uniform background, and no correction, which would nearly cancel in a barrier.", "check_against_measurements": "The only measured barriers of interstitials in oxides were of H, Li and He in TiO₂, SnO₂ and In₂O₃. The methods agreed far better with each other than with those. The search can miss a lower form or path, which no later method would mend, and a measured barrier can include trapping or be along a harder direction.", "methods": [{"method": "r²SCAN", "program": "dft", "how": "Plane-wave PAW DFT, on the host's r²SCAN lattice, with the supercell fixed and all atoms free. Forms were relaxed from many starts and joined by climbing-image elastic bands, in r²SCAN at 420 eV, in 90 sites with one mean-value k-point. The search then went on from its low forms and hops in 240 sites with the Γ point. In all it took 111 relaxations and 113 bands in r²SCAN. r²SCAN's barrier is from single points on the deciding structures, at 520 eV with one mean-value k-point. Those runs were made earlier, and aren't among the times below.", "known_error": "It missed 5 measured barriers in oxides by 0.42 eV on average (at worst 1.16 too low).", "barrier_eV": 0.45}, {"method": "HSE06", "program": "dft", "how": "r²SCAN's value, plus the change from r²SCAN to HSE06 in self-consistent single points, in 90 sites at 520 eV with one mean-value k-point.", "known_error": "It missed 5 measured barriers in oxides by 0.44 eV on average (at worst 1.17 too low).", "barrier_eV": 0.51}, {"method": "RPA+ on r²SCAN's orbitals", "program": "dft", "how": "r²SCAN's value, plus the change from r²SCAN to exact exchange with random-phase correlation and a local short-range correction, evaluated once on r²SCAN's orbitals. That is for the whole cell of 90 sites at 500 eV, without the cores' correlation, at the one k-point (½, ½, 0).", "known_error": "It missed 5 measured barriers in oxides by 0.47 eV on average (at worst 1.16 too low). Another k-point moved its change by up to 0.24 eV in a test with a small gap, and by 0.03 or less in four others.", "barrier_eV": 0.5, "each_run_with_its_scf": ["32.4 minutes on 32 vCPUs, with 26 GiB", "29.3 minutes on 32 vCPUs, with 26 GiB"]}, {"method": "RPA+ on HSE06's orbitals", "program": "dft", "how": "HSE06's value, plus the change from HSE06 to exact exchange with random-phase correlation and a local short-range correction, evaluated once on HSE06's orbitals. That is for the whole cell of 90 sites at 500 eV, without the cores' correlation, at the one k-point (½, ½, 0).", "known_error": "It missed 5 measured barriers in oxides by 0.47 eV on average (at worst 1.16 too low). Other k-points moved its change by up to 0.05 eV in five hops in Si and Ge.", "barrier_eV": 0.48, "each_run_with_its_scf": ["43.0 minutes on 32 vCPUs, with 42 GiB", "42.6 minutes on 32 vCPUs, with 42 GiB"]}, {"method": "CCSD(T) embedded in RPA+", "program": "dft", "how": "The value in RPA+ on HSE06's orbitals, plus the change when coupled cluster with singles, doubles and perturbative triples replaces it for 56 electrons on and around 1 H, 3 O and 4 La, in the same cell and at the same k-point. It keeps about 8 to 11 virtual natural orbitals for each occupied one, with an MP2 correction for more. The rest of the crystal stays in RPA+.", "known_error": "It missed 5 measured barriers in oxides by 0.46 eV on average (at worst 1.13 too low). A larger region or more virtual orbitals moved it by up to 0.03 eV in five simple closed-shell hops.", "barrier_eV": 0.47, "each_run_with_its_scf_and_rpa": ["88.3 minutes on 32 vCPUs, with 42 GiB", "81.9 minutes on 32 vCPUs, with 42 GiB"]}], "warnings_in_those_runs": {"correlation_precision": "With these settings, the correlated method runs partly below double precision."}, "structures": {"about": "r²SCAN's places in the smaller cell, in Å, of the atoms near the change, at the minimum and then at the saddle, where like atoms are paired by nearness. The saddle needn't lie beside the minimum, so the arrows needn't show a single hop, and an atom's periodic image may be nearer to the guest than the place that is shown. A star marks CCSD(T)'s region.", "unit_cell_ang": [[3.936, 0.0, 0.0], [-1.968, 3.408, 0.0], [0.0, 0.0, 6.124]], "supercell_ang": [[-5.904, 10.225, 0.0], [-5.904, -10.225, 0.0], [0.0, 6.817, 12.248]], "atoms": ["H* 0.00 0.00 0.00 → -1.51 -0.26 2.36", "O* 0.52 -0.30 -0.76 → 0.45 -0.27 -0.70", "O* -1.55 -1.43 3.24 → -1.51 -1.21 3.11", "O* -1.33 0.76 1.24 → -1.51 0.68 1.61", "La* -1.64 -1.56 0.84 → -1.51 -1.56 0.52", "La* -1.45 0.84 3.88 → -1.51 1.03 4.21", "La* 0.53 2.20 0.85 → 0.44 1.97 0.86", "La* -1.54 0.89 -2.24 → -1.51 0.87 -2.23", "O 2.41 0.87 1.44 → 2.41 0.88 1.48", "O 0.45 -2.53 1.44 → 0.43 -2.55 1.42", "La 2.47 -1.43 0.84 → 2.43 -1.40 0.80", "O 0.47 2.06 3.24 → 0.43 2.02 3.31", "O -3.38 1.95 3.18 → -3.45 2.02 3.31", "O -3.55 -2.58 1.52 → -3.45 -2.55 1.42"]}, "run_times": ["r²SCAN single point, in the DFT code, 2 runs (91 atoms): 15 to 17 s each on 16 vCPUs (AMD EPYC).", "HSE06 single point, in the DFT code, 2 runs (91 atoms): 76 to 88 s each on 16 vCPUs (AMD EPYC).", "RPA+ single point on r²SCAN's orbitals, in the DFT code, 2 runs (91 atoms): 1,759 to 1,947 s each on 32 vCPUs (AMD EPYC).", "RPA+ single point on HSE06's orbitals, in the DFT code, 2 runs (91 atoms): 2,560 to 2,579 s each on 32 vCPUs (AMD EPYC).", "CCSD(T) within RPA+ single point on HSE06's orbitals, in the DFT code, 2 runs (91 atoms): 4,917 to 5,299 s each on 32 vCPUs (AMD EPYC)."]}